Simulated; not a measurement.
{"material": "Ge/Si₀.₅₆₂₅Ge₀.₃₁₂₅Sn₀.₁₂₅ on Ge(001)", "family": "junctions of silicon, germanium and tin", "design": {"substrate": "Ge", "face": "001", "first": "Ge", "second": "Si0.5625Ge0.3125Sn0.125"}, "junction": "Ge/Si₀.₅₆₂₅Ge₀.₃₁₂₅Sn₀.₁₂₅ on Ge(001)", "substrate": "Ge", "face": "001", "method": "VASP 6.6.1, with our DFT code for larger cells. Each layer is strained to the substrate's lattice and relaxed in r²SCAN+rVV10. Its band edges are HSE06's, plus the shift that spin–orbit coupling gives the valence edge in r²SCAN. A superlattice of the two, relaxed in r²SCAN, lines them up. An alloy's conduction edge is the centre of its lowest unfolded valley. An alloy's valence edge comes from the centre of its cell's three top levels, split again by the standard three-band formula, with its parents' calculated splitting under this strain and the cell's own strength of spin–orbit coupling. For the second layer, our DFT code then relaxed the small cell and several random ones of 256 atoms in r²SCAN+rVV10, under the same strain, and calculated their levels in HSE06. The random cells' mean edges take the place of the small cell's. They are lined up with that cell by the mean potential at their atoms. The two programs' energies are matched at the small cell's highest filled and lowest empty levels, and our DFT code's unfolded weights are scaled to match VASP's in the small cell. The superlattice, the spin–orbit shift and the structures that are shown are the small cell's. In each random cell, the top levels that the strain leaves within 0.1 eV of the highest are averaged and split again, and a valley's centre leaves out levels over 1 eV above its median.", "check_against_measurements": {"summary": "Against 19 measured junctions on (001), the barrier for holes missed by 0.10 eV on average, which passed narrowly. Most were measured by only one laboratory each, 17 have pure silicon as one side, and only three differ in tin, by up to 10%. The four barriers for electrons all join silicon to alloys with at most 35% germanium, so those in germanium-rich or tin alloys are unchecked, as are junctions of germanium with its tin alloys, the (110) face and the gaps.", "properties": {"barrier for holes": {"bar": "met", "least_change_taken_as_resolved": "0.2 eV"}, "barrier for electrons": {"bar": "missed, with only four measured junctions against the six needed, though those were 0.05 eV off on average", "least_change_taken_as_resolved": "0.2 eV"}}}, "limits": "The atoms are at rest and the interfaces abrupt. Each layer is taken as coherent and uniform, whether or not it could be grown so. This method's gaps are mostly too small, by up to about 0.3 eV in cubic III–V compounds, 0.5 in cubic II–VI ones and 0.9 in ZnO, so it can close a narrow gap that is really open. The random cells' standard errors are only from the scatter between them, and their edges aren't known to have converged with their size. A widely spread valley's centre is only a rough stand-in for a band edge, since real states lie below it. It depends a little on how the two programs' energies are matched, and on how far up its levels are counted. Alloys of very unlike anions can have partly localised states above their valence edge. The check against measurements was made without the larger cells, so it doesn't test that step.", "definition": "A barrier is the step in energy that a carrier meets in passing from the first layer into the second, as the mean of the superlattice's two interfaces. For electrons it is the second layer's conduction edge less the first's, and for holes the first layer's valence edge less the second's.", "barriers_eV": {"HSE06": {"electrons": -0.162, "holes": 0.274}, "HSE06 with spin–orbit coupling": {"electrons": -0.162, "holes": 0.299}}, "alignment_as_calculated": "of type II, with electrons in the second layer and holes in the first, whose edges lie 0.55 eV apart, though its smaller barrier is near enough to zero for the method's error to change the type", "first_layer": {"material": "Ge", "cell": "four atoms", "unstrained_a_by_Vegards_law_A": 5.65, "mean_strain_in_plane_percent": 0.0, "strain_along_growth_axis_percent": 0.0, "mean_tensile_stress_in_plane_GPa": -0.0, "mean_bond_lengths_A": {"Ge–Ge": 2.447}, "band_gap_eV": {"HSE06": 0.812, "HSE06 with spin–orbit coupling": 0.716}, "HSE06_valleys_above_conduction_edge_eV": {"L": [-0.0, -0.0, 0.0, 0.0], "Γ": [0.09], "Δ": [0.24, 0.24, 0.24], "X": [0.44, 0.44, 0.44]}, "r2SCAN_splitting_of_top_two_valence_bands_eV": 0.0, "structure_before_relaxing": {"cell_A": [[3.995, 0.0, 0.0], [0.0, 3.995, 0.0], [0.0, 0.0, 5.65]], "symbols": ["Ge", "Ge", "Ge", "Ge"], "positions_A": [[0.0, 0.0, 0.706], [1.998, 0.0, 2.119], [1.998, 1.998, 3.531], [0.0, 1.998, 4.944]]}, "structure_after_relaxing": {"cell_A": [[3.995, 0.0, 0.0], [0.0, 3.995, 0.0], [0.0, 0.0, 5.65]], "symbols": ["Ge", "Ge", "Ge", "Ge"], "positions_A": [[0.0, 0.0, 0.706], [1.998, 0.0, 2.119], [1.998, 1.998, 3.531], [0.0, 1.998, 4.944]]}}, "second_layer": {"material": "Si0.5625Ge0.3125Sn0.125", "cell": "one special quasirandom structure of 32 atoms, and 4 random cells of 256 for its edges", "unstrained_a_by_Vegards_law_A": 5.638, "mean_strain_in_plane_percent": 0.21, "strain_along_growth_axis_percent": -0.38, "mean_tensile_stress_in_plane_GPa": 0.6, "mean_bond_lengths_A": {"Ge–Ge": 2.465, "Ge–Sn": 2.589, "Si–Ge": 2.418, "Si–Si": 2.371, "Si–Sn": 2.552, "Sn–Sn": 2.712}, "band_gap_eV": {"HSE06": 0.924, "HSE06 with spin–orbit coupling": 0.852}, "standard_errors_of_the_random_cells_mean_eV": {"valence_edge": 0.006, "conduction_edge": 0.003, "gap": 0.004}, "HSE06_valleys_above_conduction_edge_eV": {"Δ": [0.05, 0.05, 0.0], "X": [0.15, 0.15, 0.12], "L": [0.38, 0.38, 0.38, 0.38], "Γ": [1.22]}, "splitting_of_top_two_valence_bands_from_its_parents_under_this_strain_eV": 0.019, "small_cells_own_highest_level_above_the_valence_edge_eV": 0.067, "structure_before_relaxing": {"cell_A": [[7.99, 0.0, 0.0], [0.0, 7.99, 0.0], [0.0, 0.0, 11.253]], "symbols": ["Ge", "Si", "Si", "Si", "Si", "Si", "Sn", "Si", "Ge", "Si", "Si", "Ge", "Si", "Si", "Si", "Si", "Si", "Ge", "Sn", "Ge", "Si", "Ge", "Sn", "Si", "Ge", "Ge", "Si", "Si", "Si", "Sn", "Ge", "Ge"], "positions_A": [[0.0, 0.0, 0.703], [1.998, 0.0, 2.11], [1.998, 1.998, 3.517], [0.0, 1.998, 4.923], [0.0, 0.0, 6.33], [1.998, 0.0, 7.737], [1.998, 1.998, 9.143], [0.0, 1.998, 10.55], [0.0, 3.995, 0.703], [1.998, 3.995, 2.11], [1.998, 5.993, 3.517], [0.0, 5.993, 4.923], [0.0, 3.995, 6.33], [1.998, 3.995, 7.737], [1.998, 5.993, 9.143], [0.0, 5.993, 10.55], [3.995, 0.0, 0.703], [5.993, 0.0, 2.11], [5.993, 1.998, 3.517], [3.995, 1.998, 4.923], [3.995, 0.0, 6.33], [5.993, 0.0, 7.737], [5.993, 1.998, 9.143], [3.995, 1.998, 10.55], [3.995, 3.995, 0.703], [5.993, 3.995, 2.11], [5.993, 5.993, 3.517], [3.995, 5.993, 4.923], [3.995, 3.995, 6.33], [5.993, 3.995, 7.737], [5.993, 5.993, 9.143], [3.995, 5.993, 10.55]]}, "structure_after_relaxing": {"cell_A": [[7.99, 0.0, 0.0], [0.0, 7.99, 0.0], [0.0, 0.0, 11.233]], "symbols": ["Ge", "Si", "Si", "Si", "Si", "Si", "Sn", "Si", "Ge", "Si", "Si", "Ge", "Si", "Si", "Si", "Si", "Si", "Ge", "Sn", "Ge", "Si", "Ge", "Sn", "Si", "Ge", "Ge", "Si", "Si", "Si", "Sn", "Ge", "Ge"], "positions_A": [[0.073, -0.053, 0.74], [2.021, -0.02, 2.162], [1.977, 1.976, 3.487], [0.157, 1.976, 4.983], [0.058, -0.027, 6.282], [1.995, -0.131, 7.643], [2.003, 1.997, 9.094], [0.038, 1.99, 10.716], [0.057, 4.06, 0.721], [1.995, 4.013, 2.181], [2.025, 6.01, 3.478], [0.028, 6.01, 4.837], [0.144, 4.015, 6.206], [1.997, 4.132, 7.641], [1.968, 6.001, 9.072], [0.071, 6.016, 10.5], [3.925, -0.025, 0.763], [5.967, -0.127, 2.053], [6.018, 1.994, 3.555], [3.848, 1.981, 4.99], [3.944, -0.08, 6.287], [6.0, -0.08, 7.602], [5.978, 1.904, 9.249], [3.947, 1.959, 10.743], [3.94, 4.023, 0.745], [5.996, 4.125, 2.078], [5.963, 6.0, 3.535], [3.963, 6.005, 4.845], [3.855, 4.07, 6.212], [5.995, 4.061, 7.604], [6.021, 6.074, 9.203], [3.918, 6.037, 10.519]]}}, "superlattice_before_relaxing": {"cell_A": [[7.99, 0.0, 0.0], [0.0, 7.99, 0.0], [0.0, 0.0, 33.8]], "symbols": ["Ge", "Ge", "Ge", "Ge", "Ge", "Ge", "Ge", "Ge", "Ge", "Ge", "Ge", "Ge", "Ge", "Ge", "Ge", "Ge", "Ge", "Ge", "Ge", "Ge", "Ge", "Ge", "Ge", "Ge", "Ge", "Ge", "Ge", "Ge", "Ge", "Ge", "Ge", "Ge", "Ge", "Ge", "Ge", "Ge", "Ge", "Ge", "Ge", "Ge", "Ge", "Ge", "Ge", "Ge", "Ge", "Ge", "Ge", "Ge", "Ge", "Si", "Si", "Si", "Si", "Si", "Sn", "Si", "Ge", "Si", "Si", "Ge", "Si", "Si", "Si", "Si", "Si", "Ge", "Sn", "Ge", "Si", "Ge", "Sn", "Si", "Ge", "Ge", "Si", "Si", "Si", "Sn", "Ge", "Ge", "Ge", "Si", "Si", "Si", "Ge", "Si", "Si", "Ge", "Si", "Ge", "Sn", "Ge", "Ge", "Ge", "Si", "Si"], "positions_A": [[7.99, 7.99, 0.706], [1.998, 7.99, 2.119], [1.998, 1.998, 3.531], [7.99, 1.998, 4.944], [7.99, 7.99, 6.356], [1.998, 7.99, 7.769], [1.998, 1.998, 9.181], [7.99, 1.998, 10.594], [7.99, 7.99, 12.006], [1.998, 7.99, 13.419], [1.998, 1.998, 14.831], [7.99, 1.998, 16.244], [7.99, 3.995, 0.706], [1.998, 3.995, 2.119], [1.998, 5.993, 3.531], [7.99, 5.993, 4.944], [7.99, 3.995, 6.356], [1.998, 3.995, 7.769], [1.998, 5.993, 9.181], [7.99, 5.993, 10.594], [7.99, 3.995, 12.006], [1.998, 3.995, 13.419], [1.998, 5.993, 14.831], [7.99, 5.993, 16.244], [3.995, 7.99, 0.706], [5.993, 7.99, 2.119], [5.993, 1.998, 3.531], [3.995, 1.998, 4.944], [3.995, 7.99, 6.356], [5.993, 7.99, 7.769], [5.993, 1.998, 9.181], [3.995, 1.998, 10.594], [3.995, 7.99, 12.006], [5.993, 7.99, 13.419], [5.993, 1.998, 14.831], [3.995, 1.998, 16.244], [3.995, 3.995, 0.706], [5.993, 3.995, 2.119], [5.993, 5.993, 3.531], [3.995, 5.993, 4.944], [3.995, 3.995, 6.356], [5.993, 3.995, 7.769], [5.993, 5.993, 9.181], [3.995, 5.993, 10.594], [3.995, 3.995, 12.006], [5.993, 3.995, 13.419], [5.993, 5.993, 14.831], [3.995, 5.993, 16.244], [0.073, 7.938, 17.69], [2.021, 7.97, 19.112], [1.977, 1.976, 20.437], [0.157, 1.976, 21.933], [0.058, 7.963, 23.232], [1.995, 7.859, 24.593], [2.003, 1.997, 26.044], [0.038, 1.99, 27.666], [0.057, 4.06, 17.671], [1.995, 4.013, 19.131], [2.025, 6.01, 20.428], [0.028, 6.01, 21.787], [0.144, 4.015, 23.156], [1.997, 4.132, 24.591], [1.968, 6.001, 26.022], [0.071, 6.016, 27.45], [3.925, 7.965, 17.713], [5.967, 7.864, 19.003], [6.018, 1.994, 20.505], [3.848, 1.981, 21.94], [3.944, 7.91, 23.237], [6.0, 7.91, 24.552], [5.978, 1.904, 26.199], [3.947, 1.959, 27.693], [3.94, 4.023, 17.695], [5.996, 4.125, 19.028], [5.963, 6.0, 20.485], [3.963, 6.005, 21.795], [3.855, 4.07, 23.162], [5.995, 4.061, 24.554], [6.021, 6.074, 26.153], [3.918, 6.037, 27.469], [0.073, 7.938, 28.924], [2.021, 7.97, 30.345], [1.977, 1.976, 31.67], [0.157, 1.976, 33.166], [0.057, 4.06, 28.904], [1.995, 4.013, 30.364], [2.025, 6.01, 31.661], [0.028, 6.01, 33.02], [3.925, 7.965, 28.946], [5.967, 7.864, 30.236], [6.018, 1.994, 31.738], [3.848, 1.981, 33.173], [3.94, 4.023, 28.928], [5.996, 4.125, 30.261], [5.963, 6.0, 31.718], [3.963, 6.005, 33.028]]}, "superlattice_after_relaxing": {"cell_A": [[7.99, 0.0, 0.0], [0.0, 7.99, 0.0], [0.0, 0.0, 33.8]], "symbols": ["Ge", "Ge", "Ge", "Ge", "Ge", "Ge", "Ge", "Ge", "Ge", "Ge", "Ge", "Ge", "Ge", "Ge", "Ge", "Ge", "Ge", "Ge", "Ge", "Ge", "Ge", "Ge", "Ge", "Ge", "Ge", "Ge", "Ge", "Ge", "Ge", "Ge", "Ge", "Ge", "Ge", "Ge", "Ge", "Ge", "Ge", "Ge", "Ge", "Ge", "Ge", "Ge", "Ge", "Ge", "Ge", "Ge", "Ge", "Ge", "Ge", "Si", "Si", "Si", "Si", "Si", "Sn", "Si", "Ge", "Si", "Si", "Ge", "Si", "Si", "Si", "Si", "Si", "Ge", "Sn", "Ge", "Si", "Ge", "Sn", "Si", "Ge", "Ge", "Si", "Si", "Si", "Sn", "Ge", "Ge", "Ge", "Si", "Si", "Si", "Ge", "Si", "Si", "Ge", "Si", "Ge", "Sn", "Ge", "Ge", "Ge", "Si", "Si"], "positions_A": [[8.024, 7.999, 0.684], [2.003, 7.962, 2.129], [2.006, 1.998, 3.511], [7.991, 1.997, 4.923], [7.987, 7.995, 6.353], [1.998, 7.99, 7.769], [1.997, 1.998, 9.19], [7.986, 2.0, 10.608], [7.983, 7.993, 12.025], [1.996, 8.002, 13.427], [1.997, 1.994, 14.867], [7.992, 2.001, 16.292], [8.02, 3.987, 0.676], [2.0, 4.024, 2.126], [1.995, 5.992, 3.562], [7.978, 5.993, 4.947], [7.986, 3.99, 6.352], [1.998, 3.995, 7.768], [1.996, 5.992, 9.191], [7.988, 5.991, 10.613], [7.983, 3.992, 12.034], [2.002, 3.984, 13.435], [2.003, 5.997, 14.817], [8.021, 5.991, 16.245], [3.971, 7.948, 0.678], [5.996, 7.994, 2.072], [5.99, 1.997, 3.501], [4.0, 1.998, 4.933], [4.002, 7.991, 6.354], [5.995, 7.993, 7.775], [5.993, 1.998, 9.19], [3.999, 1.998, 10.604], [4.0, 7.995, 12.023], [5.99, 7.991, 13.455], [5.986, 1.996, 14.882], [3.986, 1.972, 16.304], [3.974, 4.038, 0.683], [5.998, 3.99, 2.073], [6.002, 5.992, 3.495], [4.013, 5.992, 4.938], [4.002, 3.994, 6.354], [5.994, 3.992, 7.774], [5.994, 5.992, 9.19], [3.997, 5.993, 10.609], [3.999, 3.991, 12.023], [5.984, 3.995, 13.46], [5.981, 5.995, 14.882], [3.956, 6.019, 16.28], [0.034, 7.969, 17.678], [2.022, 7.994, 19.06], [1.983, 1.969, 20.434], [0.166, 1.974, 21.933], [0.06, 7.959, 23.224], [1.995, 7.857, 24.586], [2.002, 1.997, 26.037], [0.043, 1.987, 27.668], [0.044, 4.018, 17.693], [1.998, 3.99, 19.122], [2.026, 6.018, 20.385], [0.032, 6.013, 21.764], [0.148, 4.019, 23.144], [1.996, 4.135, 24.584], [1.967, 6.002, 26.013], [0.077, 6.018, 27.441], [3.953, 7.981, 17.675], [5.957, 7.89, 19.013], [6.012, 1.993, 20.538], [3.838, 1.979, 21.951], [3.941, 7.905, 23.233], [6.001, 7.909, 24.546], [5.978, 1.903, 26.201], [3.94, 1.956, 27.694], [3.945, 4.005, 17.691], [5.987, 4.099, 19.039], [5.959, 6.0, 20.468], [3.956, 6.009, 21.776], [3.851, 4.078, 23.154], [5.995, 4.061, 24.547], [6.022, 6.075, 26.148], [3.912, 6.04, 27.461], [0.086, 7.93, 28.927], [2.021, 7.963, 30.381], [1.976, 2.0, 31.677], [0.128, 1.995, 33.132], [0.063, 4.067, 28.894], [1.994, 4.022, 30.363], [2.028, 5.988, 31.709], [0.006, 5.996, 33.048], [3.913, 7.959, 28.95], [5.967, 7.849, 30.215], [6.023, 1.992, 31.68], [3.879, 2.002, 33.127], [3.935, 4.028, 28.92], [5.998, 4.137, 30.239], [5.962, 5.999, 31.716], [3.99, 5.989, 33.058]]}, "run_times": ["r²SCAN+rVV10 relaxation of the 32-atom cell in our DFT code (32 atoms): 19 s on 16 vCPUs (AMD EPYC).", "HSE06 levels of the 32-atom cell in our DFT code (32 atoms): 28 s on 16 vCPUs (AMD EPYC).", "r²SCAN+rVV10 relaxation of a random cell of 256 atoms in our DFT code, 4 runs (256 atoms): 186 to 230 s each on 32 vCPUs (AMD EPYC).", "HSE06 levels of a random cell of 256 atoms in our DFT code, 4 runs (256 atoms): 17 to 33 s each on one H200."]}